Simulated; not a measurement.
{"property": "capture of carriers at a defect's level", "host": "wurtzite AlN", "formula": "AlN", "space_group": "P6_3mc", "defect": "Li on a site of Al next to Li on a site of Al", "symbol": "Li_Al–Li_Al", "level": "(-1/-2)", "method": "Every value is calculated by DFT, and not measured, in our plane-wave PAW DFT code. Each is under its method's name: the screened hybrid HSE06; DD-r²SCAN, which is r²SCAN with a share of 1/ε∞ = 0.236 of unscreened exact exchange; the middle-range hybrid HISS; or plain r²SCAN, whose gap is too narrow. The cell has 160 sites, on r²SCAN's lattice, with one mean-value k-point and smooth cutoffs centred on 480 eV (HSE06 and HISS) and 510 eV (DD-r²SCAN and r²SCAN). Each charge's start came from a search of many sites, shapes and spins in r²SCAN and HSE06, on an earlier build. HSE06 relaxed those starts. To find two states that a downhill path joins, one charge's structure is then given the other charge and relaxed. Each method relaxed both states at those spins, and followed each along the line through the minima, with closed shells kept unpolarised. Lower electronic states were searched for at both minima's structures, and not at the other points. The points take a looser SCF tolerance than the default, which moved a test's energy by under 0.2 meV. Where the carrier leaves its orbital on the defect, the difference of the two curves is extended as a straight line. Levels have Kumagai and Oba's correction (Phys. Rev. B 89, 195205), and count from that method's own band edges. The ions beyond the cell are added, as a second vibration that a point charge displaces, to the relaxation energies, Huang–Rhys factors, light, barriers and cross-sections. Cross-sections follow Alkauskas, Yan and Van de Walle (Phys. Rev. B 90, 075202), on each method's anharmonic curves. All take HSE06's electron–phonon coupling with the bands within 26 meV of the edge, uncorrected for the cell's charge, and a point charge's Sommerfeld factor at HSE06's harmonic mean mass. That analysis is by our own code. There is no spin–orbit coupling, dispersion term, vibrational entropy or narrowing of the gap by vibrations.", "lab_check": {"result": "This kind missed most of the marks that were set before it was compared with measurements. Only its levels passed. The figures are HSE06's, mostly for Si, Ge and GaN, and no gate oxide or silicon nitride was checked.", "levels": "Passed in HSE06 and DD-r²SCAN, and missed in the other two. 55 of 57 were found, and missed by 0.13 eV on average (10% of the gap), and by up to 0.67. DD-r²SCAN's missed by 0.13, HISS's by 0.18 and r²SCAN's by 0.28. Differences within a host missed by 0.14 eV, which is 90% of their mean size, though those over 0.2 eV had the right sign in 93% of pairs. The only three in oxides (Ga₂O₃ and ZnO) were all about 0.4 eV too shallow (34 to 71% of their depth). HSE06's gaps of GaN and AlN are 8% too narrow, and the other hybrids' 5 to 16% too wide. Oxides' gaps may be further off.", "relaxation_energies": "Missed. 20 were too large by 0.17 eV on average (53% of the measured mean), as an offset and not a factor, and the other hybrids' were larger still. In GaN about 0.07 eV of that comes from how the measured ones are defined. Changes within a host were good to 28%, and those over 0.1 eV had the right sign in 96% of pairs. Ten phonon energies were 37% too low, largely as they leave out the ions beyond the cell.", "light": "Missed. All 16 energies were too low, by 0.45 eV on average (17%; DD-r²SCAN's missed by 12% and HISS's by 11%) and by up to 1.3 in ZnO, though changes over 0.2 eV within a host all had the right sign. Ten widths in GaN were within 11% on average, but their order was unreliable.", "cross_sections": "Missed badly. 30 of 44 got a value. The 16 that release under three times their relaxation energy were off by a median factor of 10, and by up to 10⁵. The other 14 were off by a median factor of about 6,000, and by up to 10¹⁰ or more, nearly all too low, as were all 7 at attractive centres.", "barriers": "Missed. The cross-sections' own had a value for only 11, which missed by 0.02 eV on average, or as much as their size. Of the 16 classical barriers on the curves, 8 were under 0.1 eV, and the rest were 0.12 to 2.3 eV. So a high barrier or a small cross-section here doesn't show that the real capture is slow."}, "known_error": "A random sample, of 69 levels of 25 defects, was repeated in HSE06 in a cell about twice as large, at one k-point. In gaps over 2 eV the levels moved by 0.3% of the gap on average, the relaxation energies by 1.5% of their mean and the barriers by 5% of theirs. In narrower gaps those were 1.3%, 7% and 27%, the last mostly in a few cases. Cross-sections typically moved under twofold, but at worst by over 10⁵ (in Ge). By the later, fuller set of those repeats, about one in nine distances between the minima, and one in seven Huang–Rhys factors, moved by 10% or more. Searching 26 crossings in all coordinates changed their barriers by about 20% of their mean, and lowered 5 by over 0.1 eV. In a small cell, VASP's HSE06 repeated 172 sums of the two relaxation energies to 0.3% of their mean in the wider gaps, and to 0.5% in the narrower. In one more it ended in another electronic state, and was 55% higher. A barrier that rests on an extended curve is rough. Searching 61 defects again, with three times the random moves, found a lower state at 7 of their 183 stable charges (4%).", "definitions": "Q is the mass-weighted distance along the straight line from the higher charge's minimum (x = 0) to the lower's (x = 1). A charge's relaxation energy is its energy at the other's structure above its own minimum. Its phonon energy is from the cell's curvature along Q about that minimum, and its Huang–Rhys factor counts the phonons in its relaxation. A barrier on the curves is the least classical energy at which the two states meet, with the carrier at its band's edge. Tunnelling or a crossing off the line can make a real activation energy far lower, and a repulsive centre's field adds to it. Marcus's is (released − λ)²/4λ, for the mean relaxation energy λ, where the two are within twofold. A capture is inverted if it releases more than the final charge's relaxation energy. Light's energies are vertical ones, between the level and that band's edge. They're given where they lie in the gap and both charges keep the carrier on the defect, and don't show that it glows. A width is at half height, for a Gaussian. It takes one vibration along the line for all those in the cell, and so is narrower than they would give wherever soft and stiff ones both take part. A cross-section is for direct capture by many phonons alone, into one final structure, and is the coefficient over √(3kT/m), with the density-of-states mass. It leaves out capture through excited or hydrogen-like states, other vibrations, Auger capture and light, so a real one can be far larger. The carrier is taken to be in its band, though many oxides trap holes by themselves. A host's atom between the sites, with an empty site beside it, has sometimes just swung aside by about 1 Å, with its bonds whole. A small v is a vacancy.", "notes_with_values_in_HSE06_unless_they_name_another_method": ["Some of these results are doubtful; see the notes after them."], "band_gap_eV": {"HSE06": 5.59, "DD-r²SCAN": 6.65, "HISS": 6.62, "r²SCAN": 4.91}, "level_above_valence_band_eV": {"HSE06": 1.6, "DD-r²SCAN": 2.14, "HISS": 2.08, "r²SCAN": 1.13}, "distance_between_the_minima_u½Å": {"HSE06": 1.27, "DD-r²SCAN": 1.32, "HISS": 1.37, "r²SCAN": 1.03}, "longest_move_of_an_atom_Å": {"HSE06": 0.28, "DD-r²SCAN": 0.29, "HISS": 0.31, "r²SCAN": 0.24}, "part_of_each_relaxation_energy_from_ions_beyond_the_cell_eV": 0.2, "states": [{"charge": -1, "net_spin_μB": 1, "structure_in_HSE06": "One Li lies 0.32 Å from a 4-fold site of Al, with 4 N at 1.93 to 2.45 Å. One Li lies on a 4-fold site of Al, with 4 N at 1.94 to 2.23 Å. Those two atoms are 2.93 Å apart."}, {"charge": -2, "net_spin_μB": 2, "structure_in_HSE06": "One Li lies on a 4-fold site of Al, with 4 N at 1.98 to 2.07 Å. One Li lies on a 4-fold site of Al, with 4 N at 1.95 to 2.23 Å. Those two atoms are 3.14 Å apart."}], "electron_capture": {"reaction": "Li_Al–Li_Al(-1) + e⁻ → Li_Al–Li_Al(-2)", "centre": "repulsive", "energy_released_eV": {"HSE06": 4.0, "DD-r²SCAN": 4.51, "HISS": 4.54, "r²SCAN": 3.78}}, "hole_capture": {"reaction": "Li_Al–Li_Al(-2) + h⁺ → Li_Al–Li_Al(-1)", "centre": "attractive", "energy_released_eV": {"HSE06": 1.6, "DD-r²SCAN": 2.14, "HISS": 2.08, "r²SCAN": 1.13}}, "agreement_between_methods": {"the_level_lies": {"in the gap's lower half": "HSE06, DD-r²SCAN, HISS and r²SCAN"}}, "atoms_in_HSE06": {"bonds_and_near_distances_that_change_most_Å_from_-1_to_-2": ["N7–Li1 2.453 → 2.067", "N5–Li1 1.961 → 2.043", "Al3–N7 1.891 → 1.821", "N7–Al1 1.889 → 1.832", "Al2–N7 1.888 → 1.831", "N1–Li1 1.928 → 1.983"], "columns": "atom | place at x = 0, in Å from the defect's middle | move to x = 1, in Å | moments at x = 0 and 1, in μB | Bader charges likewise", "nearest_atoms": ["Li1 | 0.83 0.48 1.11 | 0.04 0.02 0.28 | 0.03 0.02 | 0.87 0.87", "Li2 | -0.83 -0.48 -1.11 | 0.01 0.01 0.04 | 0.00 0.04 | 0.87 0.87", "N1 | 2.46 -0.51 0.84 | 0.02 0.00 -0.02 | 0.04 0.00 | -2.42 -2.45", "N2 | 0.79 2.39 0.83 | 0.01 0.01 -0.02 | 0.04 0.00 | -2.42 -2.45", "N3 | -0.74 -2.34 -1.66 | 0.00 0.00 -0.01 | 0.01 0.03 | -2.42 -2.43", "N4 | -2.39 0.53 -1.66 | 0.00 0.00 -0.01 | 0.01 0.04 | -2.42 -2.43", "N5 | -0.86 -0.50 0.97 | 0.01 0.00 -0.01 | 0.70 0.72 | -1.74 -1.74", "N6 | 1.03 0.59 -1.71 | 0.00 0.00 -0.02 | -0.69 0.69 | -1.81 -1.81", "N7 | 0.80 0.46 3.56 | -0.02 -0.01 -0.11 | 0.67 0.05 | -1.83 -2.41", "Al1 | 0.80 2.32 3.91 | -0.01 -0.09 -0.01 | 0.02 0.00 | 2.48 2.48", "Al2 | 2.41 -0.47 3.91 | -0.08 0.04 -0.01 | 0.02 0.00 | 2.48 2.48", "Al3 | -0.81 -0.47 3.91 | 0.06 0.04 -0.01 | 0.04 0.01 | 2.48 2.48"]}, "host_crystal": {"primitive_cell_Å": ["3.1071 0.0000 0.0000", "-1.5536 2.6908 0.0000", "0.0000 0.0000 4.9789"], "supercell_matrix": [[-4, 0, 0], [1, -2, 2], [2, 5, 0]], "nearest_image_Å": 12.4, "means_over_directions_in_r²SCAN": {"optical_permittivity": 4.24, "static_permittivity": 8.23, "mean_longitudinal_optical_phonon_meV": 113}, "masses_of_one_band_and_valley_in_HSE06": {"electron": {"density_of_states": 0.3, "harmonic_mean": 0.3}, "hole": {"density_of_states": 1.6, "harmonic_mean": 0.64}}}, "notes_on_the_results": {"notes_with_values_in_HSE06_unless_they_name_another_method": ["This Li_Al–Li_Al(-1) lies 0.11 eV above the lowest that was found at that charge, and so is metastable. The level between the two charges' lowest states is at 1.71 eV from the valence band's edge.", "Li_Al–Li_Al(-1) has opposed moments, and may be a broken-symmetry stand-in for its true spin state.", "In the search for starts this pair at -2 lay above its separated parts at every Fermi level, so there it isn't bound, and would last only while they can't move.", "In HSE06, DD-r²SCAN, HISS and r²SCAN the carrier couldn't be followed, since in HSE06 another atom's moment also reverses between the two states, so there are no curves."]}, "run_times": ["HSE06 relaxation and search for lower electronic states in our DFT code, 4 runs (160 atoms): 18 to 41 s each on one H100.", "HSE06 in our DFT code: both charges' relaxations, the points of both curves, and the searches for lower electronic states (160 atoms): 202 s on one H100.", "HSE06 relaxation of the perfect supercell, and band edges in the primitive cell, in our DFT code (160 atoms): 16 s on one H200.", "HSE06 electron–phonon couplings with the band edges in our DFT code (160 atoms): 62 s on one H100.", "DD-r²SCAN in our DFT code: both charges' relaxations, the points of both curves, and the searches for lower electronic states (160 atoms): 263 s on one H100.", "DD-r²SCAN relaxation of the perfect supercell, and band edges in the primitive cell, in our DFT code (160 atoms): 17 s on one H200.", "HISS in our DFT code: both charges' relaxations, the points of both curves, and the searches for lower electronic states (160 atoms): 312 s on one H100.", "HISS relaxation of the perfect supercell, and band edges in the primitive cell, in our DFT code (160 atoms): 34 s on one H200.", "r²SCAN in our DFT code: both charges' relaxations, the points of both curves, and the searches for lower electronic states (160 atoms): 919 s on 32 vCPUs (AMD EPYC 9755).", "r²SCAN relaxation of the perfect supercell, and band edges in the primitive cell, in our DFT code (160 atoms): 12 s on one H200."]}